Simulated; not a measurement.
{"formula": "YCo2Rh2B4", "space_group": "P4_2mc", "property": "orbital make-up of the electronic states", "method": {"name": "r²SCAN, with Löwdin's projections of the states", "program": "our DFT code", "known_error": "In our tests on 61 crystals, our DFT code and VASP agreed within 0.05 eV on a centre and 1 point on a share nine times in ten, but another choice of orbitals often changes a share by 10 to 60% of itself, and typically moves a centre by 0.1 eV, or by 0.3 for an early metal's d and 0.7 for a metal's p."}, "notes": ["Our DFT code projects the states on free atoms' orbitals, made orthogonal by Löwdin's method, and our own script averages over energy, so counts and shares are approximate.", "A shell's centre is the mean energy of the middle 80% of its filled states, over all its element's atoms, and its marks are the means around their 10% and 90% points. Its count includes its share of the bonds, so a formally empty shell has one too.", "Energies are from the Fermi level, and states are counted down to −12 eV, or −17 for Y 4d and B 2p. A shell may have gaps between its marks, so its centre is a mean and needn't be a level. Weight in a distant band can pull a mark far out, and the centre too.", "Densities of states are of both spins, and are converged to about 5%, except beside narrow peaks and in dips. Those at the Fermi level are averaged over about 0.1 eV, so beside a steep edge they take in its tail.", "The rest of the states lies in shells that aren't named, such as most elements' outer s, or in no orbital, as between the atoms. Most metals' empty p shells aren't projected on, so their neighbours' counts and shares take in part of that weight.", "The d shell of Y is wide enough to take in part of the neighbours' states, so its weight in the filled states and at the Fermi level can be too high.", "The remaining notes are on the crystal's structure and ground state.", "r²SCAN puts the magnetic metals Cr, Fe and Co too low in energy beside many of their compounds, so one that has been made can seem unstable, most of all where that element is among its competing phases.", "r²SCAN can give a metal moments that are too large, or that the real one lacks, and can choose the wrong order."], "caution": "The crystal's structure or ground state is in some doubt; see the notes after the results.", "values": {"filled_shells": {"Y 4d": {"electrons_per_atom": 2.0, "centre_eV": -3.56, "lower_mark_eV": -8.9, "upper_mark_eV": -0.6}, "Co 3d": {"electrons_per_atom": 7.8, "centre_eV": -2.38, "lower_mark_eV": -4.8, "upper_mark_eV": -0.9}, "Rh 4d": {"electrons_per_atom": 8.1, "centre_eV": -3.93, "lower_mark_eV": -6.9, "upper_mark_eV": -1.4}, "B 2p": {"electrons_per_atom": 2.5, "centre_eV": -4.62, "lower_mark_eV": -8.0, "upper_mark_eV": -1.4}}, "states_at_the_fermi_level_per_eV_per_atom": 0.29, "mean_states_per_eV_per_atom_in_ranges_from_the_fermi_level": {"−1.5 to 0 eV": 0.58, "−0.3 to 0 eV": 0.37, "0 to 0.3 eV": 0.39, "0 to 1.5 eV": 0.46}, "shares_at_the_fermi_level_percent": {"Co 3d": 38, "B 2p": 23, "Rh 4d": 22, "Y 4d": 10, "the rest": 7}, "states_at_the_fermi_level_per_eV_per_atom_of_its_element": {"Y 4d": 0.27, "Co 3d": 0.5, "Rh 4d": 0.29, "B 2p": 0.15}}, "structure": {"cell": {"a": 5.196, "c": 7.164}, "sites": [["Y", "2c", 0, 0.5, 0], ["Co", "4d", 0.2536, 0, 0.145], ["Rh", "4e", 0.2465, 0.5, 0.3674], ["B", "4d", 0.1642, 0, 0.851], ["B", "4e", 0.3162, 0.5, 0.6646]], "relaxed_in": "r²SCAN", "starting_structure": "a calculated one from the Materials Project"}, "ground_state": {"method": "r²SCAN", "program": "our DFT code", "energy_above_hull_meV_per_atom": 81, "magnetic_order": "antiferromagnetic"}, "notes_on_the_results": {"notes": ["Within 1.5 eV of the Fermi level the density of states, per eV and atom and averaged over about 0.1 eV, is highest (1.05) at −1.20 eV. Within 1.5 eV of the Fermi level it is lowest (0.29) at −0.05 eV.", "The remaining notes are on the crystal's structure and ground state.", "In its magnetic order, a distortion shifts atoms by up to 0.03 Å, which is averaged out in the structure that is given."]}, "run_times": {"this_property": ["Our DFT code, r²SCAN single point with density of states (36 atoms, 6×6×6 k-mesh, 10×10×10 k-mesh for the density of states, spin-polarised): 4.0 min on 16 vCPUs (AMD EPYC)."]}}